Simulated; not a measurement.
{"formula": "NbPS", "space_group": "Immm", "property": "a calculation that gave no result", "of": {"calculation": "a search for hops in a learned potential", "settings": {"ion": "S", "by": "interstitial"}}, "method": {"name": "a search for hops in a learned potential, for the crystal as relaxed in r²SCAN", "program": "UPET 0.3.1, and the DFT code"}, "structure": {"cell": {"a": 3.494, "b": 4.715, "c": 11.91}, "sites": [["Nb", "4i", 0, 0, 0.3774], ["P", "4g", 0, 0.2378, 0], ["S", "4j", 0.5, 0, 0.2136]], "relaxed_in": "r²SCAN", "starting_structure": "a measured one from the Crystallography Open Database"}, "ground_state": {"method": "r²SCAN", "program": "dft", "energy_above_hull_meV_per_atom": 42, "magnetic_order": "none"}, "notes_on_the_results": {"notes": ["No barrier is given for interstitial S, since the search in the learned potential failed to reach the saddle of a hop that may decide the barrier, and a second search, in PET-OMat, gave no sound path either. So DFT had no sound path to calculate. The search ran in the learned potential PET-MAD, in a supercell of 54 atoms that repeats every 10.5 Å, with the crystal's lattice held. The interstitial and its saddles were then relaxed again in a cell of 324 atoms (18.2 Å), whose energies are given. The interstitial can rest in several forms. Form A is at (0.16, 0.30, 0.50), with 1 P at 2.02 Å and 2 Nb at 2.35 Å. Form B, which is 0.35 eV higher, is at (0.00, 0.23, 0.10), with 1 P at 2.01 Å, 2 Nb at 2.39 Å and 3 S at 2.65 to 2.72 Å. Energies are counted from the interstitial's lowest form. The interstitial's lowest hops are one from form A to form A, of 1.09 Å along a, with its saddle at 0.83 eV; one from form A to form B, of 3.16 Å, at 1.45 eV; one from form A to form A, of 4.51 Å in the ab plane, at 1.48 eV; one from form B to form B, of 2.51 Å along b, at 1.49 eV; one from form A to form A, of 2.85 Å along b, at 1.49 eV. Of 40 candidate hops, 27 were followed to a saddle. The search dropped 2 of the 40 beforehand, for lying over about 5 eV halfway or for sliding to another resting place. As the potential relaxes them, without DFT, the hops that it followed to a saddle cross the crystal along a at 1.45 eV, which is at best an upper limit. That figure doesn't count as a value. Halfway along, and roughly relaxed by the potential in the smaller cell, one hop whose saddle wasn't reached lies at 1.27 eV. The search broke down there, so that is no result. Its band had its highest image at 1.74 eV when given up, which is no result either. The search was then repeated with PET-OMat as the potential. As the potential relaxes them, without DFT, the hops that it followed to a saddle cross the crystal along a at 1.23 eV, which is at best an upper limit. That figure doesn't count as a value. Halfway along, and roughly relaxed by the potential in the smaller cell, one hop whose saddle wasn't reached lies at 1.10 eV. The search broke down there, so that is no result. Its band had its highest image at 11.35 eV when given up, which is no result either. Every barrier, place, length and energy here, but the perfect crystal's, comes from structures that the learned potential relaxed and DFT didn't. Fixed settings of the search for hops, unless a run says otherwise: BFGS relaxes the defect's forms to 0.015 eV/Å or for 150 steps, whichever comes first. Each hop is first relaxed halfway along, in up to 5 of the roomiest ways past the atoms in between. Only hops that may bear on a barrier, and a few more, get a band, by one of those ways. Another way gets one only if its middle lies below that band's top, so a lower way can be missed. A band starts with 5 to 9 images between its ends, and has springs of 1 eV/Å² and the improved tangent. FIRE moves it to 0.3 eV/Å or for 25 steps, and then, with its top image climbing and looser limits for the others, to 0.04 eV/Å or for 80 steps. A band that passes a resting place is split there. A top image that hasn't settled is then moved on its own, by BFGS. A hop is given up if its ends relax to other places, if over 0.12 eV/Å is left on its top image, or if an atom jumps over 2.2 Å between images. In a larger cell BFGS relaxes each form and saddle to 0.01 eV/Å or for 110 steps, with a saddle kept from moving along its unstable mode, or along its band if none is found. It counts as lost there if its fastest atom's distance to one of its 4 nearest neighbours changes by over 0.3 Å. Any band still running 120 minutes into the search is stopped, and so is any relaxation at 180 minutes. Fixed settings of the denser bands in PET-MAD: up to 12 hops that still have no saddle, and may decide the easiest path or the barrier that was asked for, get such bands from two starts, and keep the lower. Those have 7 to 35 images between their ends, whatever number the run has set, and springs of 5 eV/Å². FIRE moves them whole for up to 250 steps, and only then do their top images climb, by BFGS. They are given up 220 minutes into the search, and in this potential the search's other two limits on time are 180 minutes longer than usual. Within one search, any second potential only recalculates the energies, with no atom moved, and its figures aren't given here."]}, "run_times": {"this_calculation": ["The learned potential PET-MAD, relaxations and nudged elastic bands for an interstitial's hops, then single points of the smaller cell in PET-OMat (55 atoms, at least 27 paths, minima and saddles relaxed again with 325 atoms): 4.5 h on 16 vCPUs (AMD EPYC).", "The learned potential PET-OMat, relaxations and nudged elastic bands for an interstitial's hops, then single points of the smaller cell in PET-MAD (55 atoms, at least 24 paths, minima and saddles relaxed again with 325 atoms): 4.4 h on 16 vCPUs (AMD EPYC).", "Together these used 142 vCPU-hours."]}}